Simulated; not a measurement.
{"series": "Capture at the levels of Cu_Ga in wurtzite GaN", "what_changes": "the charge", "about": "These values are gathered from the members' own records, and the series may have further members that aren't given here. A pair of members is compared in the methods that have both. The methods disagree on it if two put it in opposite orders, each by more than any stated margin, and it's otherwise too close to tell if one is within that margin. Signs are counted likewise. A percentage is null where the mean size is within the margin. Agreement between methods doesn't show that they're right.", "quantities": [{"quantity": "the level above the valence band, in eV", "methods_and_checks": ["DFT, in supercells of 120 to 224 sites, with the screened hybrid HSE06, r²SCAN with 1/ε∞ of exact exchange (DD-r²SCAN), the middle-range hybrid HISS and plain r²SCAN. Each has its own band edges and its own curves, along the line between the two charges' minima. A small v is a vacancy. HSE06's levels passed their lab check, missing 55 measured ones, mostly in Si, Ge and GaN, by 0.13 eV on average (10% of the gap), while HISS's and r²SCAN's failed it. HSE06's differences within a host missed by 0.14 eV, nearly their own mean size, its only three in oxides were about 0.4 eV too shallow, and no gate oxide or silicon nitride was checked."], "members": [{"member": "(+1/0)", "HSE06": 0.3, "DD-r²SCAN": 0.52, "HISS": 0.46, "r²SCAN": 0.14}, {"member": "(0/-1)", "note": "Its own record has further notes.", "DD-r²SCAN": 1.26, "HISS": 1.1, "r²SCAN": 0.93}, {"member": "(-1/-2)", "HSE06": 2.9, "DD-r²SCAN": 3.24, "HISS": 3.26, "r²SCAN": 2.29}]}, {"quantity": "the mean of the two charges' relaxation energies, in eV", "methods_and_checks": ["DFT, in supercells of 120 to 224 sites, with the screened hybrid HSE06, r²SCAN with 1/ε∞ of exact exchange (DD-r²SCAN), the middle-range hybrid HISS and plain r²SCAN. Each has its own band edges and its own curves, along the line between the two charges' minima. A small v is a vacancy. These missed their lab check: 20 in HSE06, mostly in GaN, were too large by 0.17 eV on average (53% of their mean), as an offset and not a factor, though changes within a host were good to 28%."], "members": [{"member": "(+1/0)", "HSE06": 0.35, "DD-r²SCAN": 0.36, "HISS": 0.48, "r²SCAN": 0.3}, {"member": "(0/-1)", "note": "Its own record has further notes.", "HSE06": 0.43, "DD-r²SCAN": 0.45, "HISS": 0.63, "r²SCAN": 0.36}, {"member": "(-1/-2)", "HSE06": 0.49, "DD-r²SCAN": 0.5, "HISS": 0.56, "r²SCAN": 0.4}], "agreement": {"margin": 0.03, "all methods": {"on_each_member's_sign": {"agree": 3, "disagree": 0}}, "DD-r²SCAN against HSE06": {"on_each_member's_sign": {"agree": 3, "disagree": 0}, "on_each_pair's_order": {"agree": 3, "disagree": 0}, "mean_difference": 0.0133, "mean_absolute_difference_as_percent_of_the_mean_size": 3.1, "mean_absolute_difference_in_changes_between_members_as_percent_of_their_mean_size": 7.1}, "HISS against HSE06": {"on_each_member's_sign": {"agree": 3, "disagree": 0}, "mean_difference": 0.133, "mean_absolute_difference_as_percent_of_the_mean_size": 31.5, "mean_absolute_difference_in_changes_between_members_as_percent_of_their_mean_size": 92.9}, "r²SCAN against HSE06": {"on_each_member's_sign": {"agree": 3, "disagree": 0}, "on_each_pair's_order": {"agree": 3, "disagree": 0}, "mean_difference": -0.07, "mean_absolute_difference_as_percent_of_the_mean_size": 16.5, "mean_absolute_difference_in_changes_between_members_as_percent_of_their_mean_size": 28.6}}}, {"quantity": "the classical barrier to capturing an electron, in eV, where the level is in the gap and the curves give one under 2.5", "methods_and_checks": ["DFT, in supercells of 120 to 224 sites, with the screened hybrid HSE06, r²SCAN with 1/ε∞ of exact exchange (DD-r²SCAN), the middle-range hybrid HISS and plain r²SCAN. Each has its own band edges and its own curves, along the line between the two charges' minima. A small v is a vacancy. These missed their lab check: half of 16 in HSE06 were 0.12 to 2.3 eV where the measured activation energy is under 0.09, so a high one doesn't show that the real capture is slow."], "members": [{"member": "(+1/0)", "note": "HSE06's is over 2.5."}, {"member": "(0/-1)", "note": "Its own record has further notes. HSE06's, DD-r²SCAN's and r²SCAN's rest on an extended curve."}, {"member": "(-1/-2)", "HSE06": 0.01, "DD-r²SCAN": 0.0, "HISS": 0.04, "r²SCAN": 0.07}]}, {"quantity": "the classical barrier to capturing a hole, in eV, where the level is in the gap and the curves give one under 2.5", "methods_and_checks": ["DFT, in supercells of 120 to 224 sites, with the screened hybrid HSE06, r²SCAN with 1/ε∞ of exact exchange (DD-r²SCAN), the middle-range hybrid HISS and plain r²SCAN. Each has its own band edges and its own curves, along the line between the two charges' minima. A small v is a vacancy. These missed their lab check: half of 16 in HSE06 were 0.12 to 2.3 eV where the measured activation energy is under 0.09, so a high one doesn't show that the real capture is slow."], "members": [{"member": "(+1/0)", "HSE06": 0.0, "DD-r²SCAN": 0.02, "HISS": 0.0, "r²SCAN": 0.02}, {"member": "(0/-1)", "note": "Its own record has further notes. HSE06's, DD-r²SCAN's and r²SCAN's rest on an extended curve."}, {"member": "(-1/-2)", "note": "HSE06's and r²SCAN's rest on an extended curve."}]}]}